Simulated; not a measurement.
{"formula": "V12Zn3Ge", "space_group": "Pmmm", "property": "electric field gradients and quadrupole couplings", "method": {"name": "r²SCAN", "program": "dft", "known_error": "In our tests on 74 crystals, none a known magnet or with a U, 83 quadrupole couplings lay typically 10% from the measured ones, but small ones can be far off, and in four salts with nearly degenerate d orbitals Fe's Mössbauer splittings were mostly 1.6 to 3 times too large."}, "notes": ["The gradients are for atoms at rest. Vzz is the tensor's principal value of largest size. A coupling is the size of eQVzz/h, for the isotope's tabulated quadrupole moment Q (Stone, IAEA, INDC(NDS)-0833, 2021). A site's number counts its element's sites in the structure's order.", "The remaining notes are on the crystal's structure and ground state.", "r²SCAN can give a metal moments that are too large, or that the real one lacks, and can choose the wrong order."], "caution": "Some of these results are doubtful; see the notes after them.", "structure": {"cell": {"a": 4.79, "b": 4.789, "c": 9.586}, "sites": [["V", "2m", 0, 0.2522, 0], ["V", "2n", 0, 0.2506, 0.5], ["V", "2s", 0.5, 0, 0.1243], ["V", "2s", 0.5, 0, 0.3732], ["V", "4x", 0.2501, 0.5, 0.2504], ["Zn", "1f", 0.5, 0.5, 0], ["Zn", "2q", 0, 0, 0.2506], ["Ge", "1h", 0.5, 0.5, 0.5]], "relaxed_in": "r²SCAN", "starting_structure": "a calculated one from the Alexandria database"}, "values": {"sites": {"V1": {"Vzz_1e21_V_per_m2": 2.34, "asymmetry": 0.33, "Vzz_axis": "towards a neighbouring V", "isotope": "51V", "quadrupole_coupling_size_MHz": 2.95, "highest_NQR_line_MHz": 0.625}, "V2": {"Vzz_1e21_V_per_m2": -1.88, "asymmetry": 0.43, "Vzz_axis": "at 77° to its shortest bond (to V)", "isotope": "51V", "quadrupole_coupling_size_MHz": 2.36, "highest_NQR_line_MHz": 0.497}, "V3": {"Vzz_1e21_V_per_m2": 2.45, "asymmetry": 0.18, "Vzz_axis": "towards a neighbouring V", "isotope": "51V", "quadrupole_coupling_size_MHz": 3.09, "highest_NQR_line_MHz": 0.659}, "V4": {"Vzz_1e21_V_per_m2": -1.3, "asymmetry": 0.57, "Vzz_axis": "at 79° to its shortest bond (to V)", "isotope": "51V", "quadrupole_coupling_size_MHz": 1.63, "highest_NQR_line_MHz": 0.338}, "V5": {"Vzz_1e21_V_per_m2": -1.46, "asymmetry": 0.81, "isotope": "51V", "quadrupole_coupling_size_MHz": 1.83, "highest_NQR_line_MHz": 0.366}, "Zn1": {"Vzz_1e21_V_per_m2": 1.17, "asymmetry": 0.32, "isotope": "67Zn", "quadrupole_coupling_size_MHz": 3.45, "highest_NQR_line_MHz": 1.01}, "Zn2": {"Vzz_1e21_V_per_m2": -0.69, "asymmetry": 0.8, "isotope": "67Zn", "quadrupole_coupling_size_MHz": 2.03, "highest_NQR_line_MHz": 0.554}, "Ge": {"Vzz_1e21_V_per_m2": 1.27, "asymmetry": 0.68, "isotope": "73Ge", "quadrupole_coupling_size_MHz": 6.01, "highest_NQR_line_MHz": 0.963}}}, "ground_state": {"method": "r²SCAN", "program": "dft", "energy_above_hull_meV_per_atom": 36, "magnetic_order": "antiferromagnetic"}, "notes_on_the_results": {"notes": ["By Löwdin's projections, V1's d orbitals hold 4.08 electrons, and dxy + dx²−y² − (dxz + dyz)/2 − dz² is −0.22, with z along the axis of Vzz; V2's d orbitals hold 4.05 electrons, and dxy + dx²−y² − (dxz + dyz)/2 − dz² is +0.03, with z along the axis of Vzz; V3's d orbitals hold 4.08 electrons, and dxy + dx²−y² − (dxz + dyz)/2 − dz² is −0.24, with z along the axis of Vzz. These counts move charge from anions to cations, so they compare only between sites with like neighbours, and to about 0.03 electron. A positive imbalance makes Vzz more positive, but uneven p orbitals, which aren't counted, often outweigh it.", "At Zn1, Zn2 and Ge, a coarser mesh of k-points may change the gradient by up to a quarter, or by 0.04 × 10²¹ V/m² where it is small.", "The gradients are those of the magnetic state, whose order, uneven filling of the orbitals or slight distortion can give a site a gradient or an asymmetry that the structure's symmetry forbids. Where it makes a site's atoms differ, the largest is given. Vzz runs from −1.46 to +1.44 at V5. An NQR line leaves out the hyperfine field of that order, which would split it.", "Where the asymmetry is near 1, Vzz's sign and axis say little.", "The remaining notes are on the crystal's structure and ground state.", "In its magnetic order, a distortion strains the crystal by up to 0.7% and shifts atoms by up to 0.07 Å, which is averaged out in the structure that is given."]}, "run_times": {"this_property": ["r²SCAN single point with electric field gradients, 2 runs (16 atoms, spin-polarised): 6.8 min (432 k-points) and 11 min (896 k-points) on 16 vCPUs (AMD EPYC).", "r²SCAN single point (16 atoms, 448 k-points, spin-polarised): 11 min on 16 vCPUs (Intel Xeon).", "Together these used 7.7 vCPU-hours."]}}